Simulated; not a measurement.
{"formula": "V3GaC", "space_group": "Cmcm", "property": "electron–phonon coupling and superconductivity", "method": {"name": "Harmonic phonons and their coupling to the electrons by linear response in r²SCAN, without spin–orbit coupling, and then the isotropic Eliashberg equations, with an assumed μ* of 0.13, the conventional value (arXiv:cond-mat/9604124), which we take at the phonons' root mean square energy", "program": "dft", "known_error": "In our tests on 39 superconductors it gave 0.3 to 5.5 times the measured transition temperature, and typically 1.3 times, on 20 its λ was typically 1.5 times the value inferred from experiment, and a few metals that hardly superconduct, or don't, got transitions of up to 12 K."}, "notes": ["The mesh of phonons stands for a supercell 12 Å wide. The electrons' smearing of 0.4 eV, with which the phonons were calculated, can hide a weak charge-density wave. For the sums over the Fermi surface, the phonons and their coupling were interpolated onto a much denser mesh.", "In our test, V and two compounds of Ni got three to five times their measured transitions, and other crystals that are rich in V, Cr or Ni may too.", "Our own script gets the gap at 0 K, which is Δ and not 2Δ, from the isotropic transition by Mitrović's fit, the coherence length from that gap, and the penetration depth from λ and the plasma energy, as means over directions for a crystal without defects."], "values": {"electron_phonon_coupling_lambda": 0.51, "lambda_by_the_element_that_moves": {"V": 0.34, "Ga": 0.14, "C": 0.03}, "three_lowest_branches_share_of_lambda_percent": 26, "most_strongly_coupled_share_of_the_zone_that_gives_half_of_lambda_percent": 39, "superconducting_temperature_K": 1.8, "superconducting_temperature_at_other_mu_star_K": {"0.10": 3.1, "0.16": 0.97}, "superconducting_temperature_anisotropic_K": 2.3, "superconducting_temperature_by_mcmillans_formula_K": 2.1, "superconducting_temperature_by_allen_and_dynes_formula_K": 2.2, "superconducting_gap_meV": 0.28, "gap_spread_percent": 96, "london_penetration_depth_nm": 89, "coherence_length_nm": 130, "sommerfeld_coefficient_with_phonon_enhancement_mJ_per_K2_per_mol_of_formula_units": 9.5, "states_of_both_spins_at_fermi_level_per_eV_per_atom": 0.53, "plasma_energy_eV": 2.7, "root_mean_square_fermi_speed_1e6_m_per_s": 0.25, "coupling_weighted_logarithmic_mean_phonon_energy_meV": 22, "coupling_weighted_root_mean_square_phonon_energy_meV": 30, "lambda_times_mean_square_phonon_energy_meV2": 450, "phonon_energy_below_which_half_of_lambda_lies_meV": 24, "highest_phonon_energy_meV": 86}, "structure": {"cell": {"a": 2.971, "b": 10.171, "c": 7.938}, "sites": [["V", "4c", 0, 0.0395, 0.25], ["V", "8f", 0, 0.3719, 0.041], ["Ga", "4c", 0, 0.7456, 0.25], ["C", "4a", 0, 0, 0]], "relaxed_in": "r²SCAN", "starting_structure": "a calculated one from the Alexandria database"}, "ground_state": {"method": "r²SCAN", "program": "dft", "energy_above_hull_meV_per_atom": 15, "magnetic_order": "none"}, "notes_on_the_results": {"notes": ["The anisotropic transition temperature is from equations that let the gap vary over the Fermi surface, and follow the density of states away from the Fermi level. At a quarter of that temperature, the middle 90% of the states at the Fermi level have gaps of 0.15 to 0.45 meV, a spread of 96% of their mean.", "With an eighth of the points on the mesh for the Fermi surface, λ comes out within 1%, and the transition within 0.1 K. The full mesh's density of states is within 3% of the converged one. The phonons' own mesh wasn't refined. At q = (0, 0, 0.5), q = (0, 1, 0.5) and q = (0.5, 0.5, 0) in the reciprocal axes of the cell that is given, where a distortion would double the primitive cell, the phonons are merely interpolated, so an instability there could be missed."]}, "run_times": {"this_property": ["r²SCAN single point, 2 runs (10 atoms): 5 s (96 k-points) and 23 s (800 k-points) on 4 vCPUs (AMD EPYC).", "r²SCAN relaxation (10 atoms, 320 k-points, 5 steps): 12 s on 16 vCPUs (AMD EPYC).", "r²SCAN DFPT electron–phonon coupling with its ground state, Boltzmann resistivity and Eliashberg equations (10 atoms, 324 k-points, 12-point q-mesh, 6,144-point fine k- and q-mesh): 4.0 h on 60 vCPUs (AMD EPYC).", "Together these used 243 vCPU-hours."]}}